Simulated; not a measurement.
{"property": "capture of carriers at a defect's level", "host": "α-Al₂O₃", "formula": "Al2O3", "space_group": "R-3c", "defect": "La on a site of Al next to an interstitial H", "symbol": "La_Al–H_i", "level": "(+1/0)", "method": "Every value is calculated by DFT, and not measured, in our plane-wave PAW DFT code. Each is under its method's name: the screened hybrid HSE06; DD-r²SCAN, which is r²SCAN with a share of 1/ε∞ = 0.322 of unscreened exact exchange; the middle-range hybrid HISS; or plain r²SCAN, whose gap is too narrow. The cell has 190 sites, on r²SCAN's lattice, with one mean-value k-point and smooth cutoffs centred on 510 eV (HSE06 and HISS) and 540 eV (DD-r²SCAN and r²SCAN). Each charge's start came from a search of many sites, shapes and spins in r²SCAN and HSE06, on an earlier build. HSE06 relaxed those starts. To find two states that a downhill path joins, one charge's structure is then given the other charge and relaxed. Each method relaxed both states at those spins, and followed each along the line through the minima, with closed shells kept unpolarised. Lower electronic states were searched for at both minima's structures, and not at the other points. The points take a looser SCF tolerance than the default, which moved a test's energy by under 0.2 meV. Where the carrier leaves its orbital on the defect, the difference of the two curves is extended as a straight line. Levels have Kumagai and Oba's correction (Phys. Rev. B 89, 195205), and count from that method's own band edges. The ions beyond the cell are added, as a second vibration that a point charge displaces, to the relaxation energies, Huang–Rhys factors, light, barriers and cross-sections. Cross-sections follow Alkauskas, Yan and Van de Walle (Phys. Rev. B 90, 075202), on each method's anharmonic curves. All take HSE06's electron–phonon coupling with the bands within 26 meV of the edge, uncorrected for the cell's charge, and a point charge's Sommerfeld factor at HSE06's harmonic mean mass. That analysis is by our own code. There is no spin–orbit coupling, dispersion term, vibrational entropy or narrowing of the gap by vibrations.", "lab_check": {"result": "This kind missed most of the marks that were set before it was compared with measurements. Only its levels passed. The figures are HSE06's, mostly for Si, Ge and GaN, and no gate oxide or silicon nitride was checked.", "levels": "Passed in HSE06 and DD-r²SCAN, and missed in the other two. 55 of 57 were found, and missed by 0.13 eV on average (10% of the gap), and by up to 0.67. DD-r²SCAN's missed by 0.13, HISS's by 0.18 and r²SCAN's by 0.28. Differences within a host missed by 0.14 eV, which is 90% of their mean size, though those over 0.2 eV had the right sign in 93% of pairs. The only three in oxides (Ga₂O₃ and ZnO) were all about 0.4 eV too shallow (34 to 71% of their depth). HSE06's gaps of GaN and AlN are 8% too narrow, and the other hybrids' 5 to 16% too wide. Oxides' gaps may be further off.", "relaxation_energies": "Missed. 20 were too large by 0.17 eV on average (53% of the measured mean), as an offset and not a factor, and the other hybrids' were larger still. In GaN about 0.07 eV of that comes from how the measured ones are defined. Changes within a host were good to 28%, and those over 0.1 eV had the right sign in 96% of pairs. Ten phonon energies were 37% too low, largely as they leave out the ions beyond the cell.", "light": "Missed. All 16 energies were too low, by 0.45 eV on average (17%; DD-r²SCAN's missed by 12% and HISS's by 11%) and by up to 1.3 in ZnO, though changes over 0.2 eV within a host all had the right sign. Ten widths in GaN were within 11% on average, but their order was unreliable.", "cross_sections": "Missed badly. 30 of 44 got a value. The 16 that release under three times their relaxation energy were off by a median factor of 10, and by up to 10⁵. The other 14 were off by a median factor of about 6,000, and by up to 10¹⁰ or more, nearly all too low, as were all 7 at attractive centres.", "barriers": "Missed. The cross-sections' own had a value for only 11, which missed by 0.02 eV on average, or as much as their size. Of the 16 classical barriers on the curves, 8 were under 0.1 eV, and the rest were 0.12 to 2.3 eV. So a high barrier or a small cross-section here doesn't show that the real capture is slow."}, "known_error": "A random sample, of 69 levels of 25 defects, was repeated in HSE06 in a cell about twice as large, at one k-point. In gaps over 2 eV the levels moved by 0.3% of the gap on average, the relaxation energies by 1.5% of their mean and the barriers by 5% of theirs. In narrower gaps those were 1.3%, 7% and 27%, the last mostly in a few cases. Cross-sections typically moved under twofold, but at worst by over 10⁵ (in Ge). By the later, fuller set of those repeats, about one in nine distances between the minima, and one in seven Huang–Rhys factors, moved by 10% or more. Searching 26 crossings in all coordinates changed their barriers by about 20% of their mean, and lowered 5 by over 0.1 eV. In a small cell, VASP's HSE06 repeated 172 sums of the two relaxation energies to 0.3% of their mean in the wider gaps, and to 0.5% in the narrower. In one more it ended in another electronic state, and was 55% higher. A barrier that rests on an extended curve is rough. Searching 61 defects again, with three times the random moves, found a lower state at 7 of their 183 stable charges (4%).", "definitions": "Q is the mass-weighted distance along the straight line from the higher charge's minimum (x = 0) to the lower's (x = 1). A charge's relaxation energy is its energy at the other's structure above its own minimum. Its phonon energy is from the cell's curvature along Q about that minimum, and its Huang–Rhys factor counts the phonons in its relaxation. A barrier on the curves is the least classical energy at which the two states meet, with the carrier at its band's edge. Tunnelling or a crossing off the line can make a real activation energy far lower, and a repulsive centre's field adds to it. Marcus's is (released − λ)²/4λ, for the mean relaxation energy λ, where the two are within twofold. A capture is inverted if it releases more than the final charge's relaxation energy. Light's energies are vertical ones, between the level and that band's edge. They're given where they lie in the gap and both charges keep the carrier on the defect, and don't show that it glows. A width is at half height, for a Gaussian. It takes one vibration along the line for all those in the cell, and so is narrower than they would give wherever soft and stiff ones both take part. A cross-section is for direct capture by many phonons alone, into one final structure, and is the coefficient over √(3kT/m), with the density-of-states mass. It leaves out capture through excited or hydrogen-like states, other vibrations, Auger capture and light, so a real one can be far larger. The carrier is taken to be in its band, though many oxides trap holes by themselves. A host's atom between the sites, with an empty site beside it, has sometimes just swung aside by about 1 Å, with its bonds whole. A small v is a vacancy.", "notes_with_values_in_HSE06_unless_they_name_another_method": ["Some of these results are doubtful; see the notes after them."], "band_gap_eV": {"HSE06": 8.11, "DD-r²SCAN": 10.15, "HISS": 9.45, "r²SCAN": 7.15}, "level_above_valence_band_eV": {"HSE06": 6.24, "DD-r²SCAN": 7.27, "HISS": 6.96, "r²SCAN": 5.28}, "distance_between_the_minima_u½Å": {"HSE06": 2.88, "DD-r²SCAN": 2.76, "HISS": 2.79, "r²SCAN": 2.87}, "longest_move_of_an_atom_Å": {"HSE06": 0.89, "DD-r²SCAN": 0.88, "HISS": 0.89, "r²SCAN": 0.88}, "part_of_each_relaxation_energy_from_ions_beyond_the_cell_eV": 0.39, "states": [{"charge": 1, "net_spin_μB": 0, "structure_in_HSE06": "One La lies 0.66 Å from a 6-fold site of Al, with 10 O at 2.10 to 3.00 Å and 1 H at 2.35 Å. One H lies between the sites, with 1 O at 0.98 Å. Those two atoms are 2.35 Å apart.", "relaxation_energy_eV": {"HSE06": 4.36, "DD-r²SCAN": 4.72, "HISS": 4.79, "r²SCAN": 4.04}, "phonon_energy_meV": {"HSE06": 148, "DD-r²SCAN": 168, "HISS": 166, "r²SCAN": 144}, "Huang_Rhys_factor": {"HSE06": 30.0, "DD-r²SCAN": 29.0, "HISS": 30.0, "r²SCAN": 29.0}}, {"charge": 0, "net_spin_μB": 1, "structure_in_HSE06": "One La lies 0.53 Å from a 6-fold site of Al, with 9 O at 2.14 to 2.89 Å and 1 H at 2.81 Å. One H lies between the sites, with 2 Al at 1.90 to 2.02 Å and 6 O at 1.96 to 2.16 Å. Those two atoms are 2.81 Å apart.", "relaxation_is_a_rough_one_from_an_extended_curve_in": "HSE06, DD-r²SCAN, HISS and r²SCAN", "relaxation_energy_eV": {"HSE06": 3.55, "DD-r²SCAN": 4.13, "HISS": 4.16, "r²SCAN": 3.35}, "phonon_energy_meV": {"HSE06": 52, "DD-r²SCAN": 55, "HISS": 55, "r²SCAN": 52}, "Huang_Rhys_factor": {"HSE06": 65.0, "DD-r²SCAN": 71.0, "HISS": 72.0, "r²SCAN": 61.0}}], "electron_capture": {"reaction": "La_Al–H_i(+1) + e⁻ → La_Al–H_i(0)", "centre": "attractive", "energy_released_eV": {"HSE06": 1.87, "DD-r²SCAN": 2.88, "HISS": 2.49, "r²SCAN": 1.88}, "barrier_rests_on_an_extended_curve_in": "HSE06, DD-r²SCAN, HISS and r²SCAN", "Marcus's_barrier_eV": {"HSE06": 0.27, "DD-r²SCAN": 0.13, "HISS": 0.22, "r²SCAN": 0.22}, "absorbed_light_that_frees_the_carrier_eV": {"HSE06": 6.23, "DD-r²SCAN": 7.6, "HISS": 7.28, "r²SCAN": 5.92}, "doubts_on_the_cross_section": "An attractive centre often captures much faster through its hydrogen-like states.", "direct_multiphonon_cross_section_at_300_K_cm²": {"HSE06": 5.4e-18, "DD-r²SCAN": 4.1e-15, "HISS": 1.4e-16, "r²SCAN": 2.3e-17}, "its_range_among_the_hybrids_in_decades": 2.9, "in_HSE06": {"coupling_eV_per_u½Å": 0.056, "coupling_taken_at": "La_Al–H_i(0)", "Sommerfeld_factor_at_300_K": 10.0, "coefficient_at_300_K_cm³_per_s": 1e-10, "cross_section_cm²": {"150 K": 6e-18, "450 K": 1.7e-17}, "its_activation_energy_near_300_K_eV": 0.04}}, "hole_capture": {"reaction": "La_Al–H_i(0) + h⁺ → La_Al–H_i(+1)", "centre": "neutral", "energy_released_eV": {"HSE06": 6.24, "DD-r²SCAN": 7.27, "HISS": 6.96, "r²SCAN": 5.28}, "barrier_on_the_curves_eV": {"HSE06": "not found, as the level stops moving", "DD-r²SCAN": "not found, as the level stops moving", "HISS": "not found, as the level stops moving", "r²SCAN": "not found, as the level stops moving"}, "Marcus's_barrier_eV": {"HSE06": 0.33, "DD-r²SCAN": 0.46, "HISS": 0.34, "r²SCAN": 0.17}, "emitted_light_eV": {"HSE06": 1.88, "DD-r²SCAN": 2.54, "HISS": 2.16, "r²SCAN": 1.23}, "its_width_at_0_K_eV": {"HSE06": 0.64, "DD-r²SCAN": 0.67, "r²SCAN": 0.63}, "no_cross_section": "The curves give none."}, "agreement_between_methods": {"the_level_lies": {"in the gap's upper half": "HSE06, DD-r²SCAN, HISS and r²SCAN"}, "the_electron's_capture_is": {"not inverted": "HSE06, DD-r²SCAN, HISS and r²SCAN"}, "the_hole's_capture_is": {"inverted": "HSE06, DD-r²SCAN, HISS and r²SCAN"}, "range_of_λ_among_the_hybrids_as_percent_of_its_mean": 12}, "atoms_in_HSE06": {"orbital_that_takes_the_carrier": "By Löwdin's projections at x = 0.5 and one k-point, which can make like atoms differ, it has 48% on H1 (mostly s), 22% on O1 (mostly p), 5% on O2 (mostly p) and 5% on O3 (mostly p), and 1% on the half of the atoms that is furthest from the defect.", "bonds_and_near_distances_that_change_most_Å_from_+1_to_0": ["O1–H1 0.976 → 2.010", "La1–H1 2.346 → 2.810", "Al3–O1 2.178 → 1.922", "O8–La1 2.719 → 2.870", "Al1–H1 2.047 → 1.900", "O9–La1 2.746 → 2.892"], "columns": "atom | place at x = 0, in Å from the defect's middle | move to x = 1, in Å | moments at x = 0 and 1, in μB | Bader charges likewise", "nearest_atoms": ["La1 | -0.77 -0.65 0.60 | 0.07 0.06 -0.12 | 0.00 0.02 | 2.09 2.10", "H1 | 0.77 0.65 -0.60 | 0.83 0.14 0.27 | 0.00 0.41 | 0.59 -0.07", "O1 | 0.16 0.82 -1.34 | -0.20 -0.03 -0.15 | 0.00 0.08 | -1.49 -1.65", "O2 | 1.38 -0.65 0.76 | 0.03 -0.10 0.10 | 0.00 0.06 | -1.63 -1.63", "O3 | 0.75 2.14 0.78 | -0.02 0.03 0.03 | 0.00 0.07 | -1.71 -1.70", "Al1 | 1.80 0.81 -2.36 | -0.12 -0.02 0.13 | 0.00 0.07 | 2.59 2.58", "O4 | -1.86 -2.43 0.81 | 0.02 0.06 0.00 | 0.00 0.00 | -1.62 -1.63", "O5 | -1.65 1.29 0.82 | -0.01 0.00 -0.01 | 0.00 0.00 | -1.63 -1.63", "Al2 | -0.76 2.34 -0.50 | 0.03 -0.09 -0.08 | 0.00 0.01 | 2.59 2.59", "O6 | 2.64 -0.58 -1.43 | 0.02 -0.06 0.01 | 0.00 0.06 | -1.72 -1.71", "O7 | 2.43 2.25 -1.38 | 0.01 0.04 -0.01 | 0.00 0.07 | -1.72 -1.71", "O8 | -2.30 -0.51 2.84 | -0.01 0.01 0.01 | 0.00 0.00 | -1.70 -1.71", "O9 | 0.02 -2.03 2.83 | 0.00 -0.02 0.03 | 0.00 0.00 | -1.70 -1.71", "Al3 | -0.71 -0.68 -2.67 | 0.00 0.08 0.03 | 0.00 0.00 | 2.59 2.59"]}, "curves_in_HSE06": {"columns": "x | Q in u½Å | the cell's energy in eV above its own minimum, of La_Al–H_i(+1) | of La_Al–H_i(0). Brackets mark a point that the curve leaves out, as one charge's electrons are changing their state there or before it, and a dash one that wasn't obtained.", "points": ["-0.29 | -0.82 | 2.628 | (4.621)", "-0.22 | -0.64 | 1.431 | (3.423)", "-0.15 | -0.44 | 0.627 | (2.616)", "-0.10 | -0.28 | 0.234 | (2.217)", "0.00 | 0.00 | 0.000 | (1.954)", "0.12 | 0.36 | 0.255 | (2.007)", "0.25 | 0.72 | 0.815 | 1.720", "0.38 | 1.08 | 1.473 | 1.194", "0.50 | 1.44 | 2.117 | 0.733", "0.62 | 1.80 | 2.697 | 0.394", "0.75 | 2.16 | 3.196 | 0.169", "0.88 | 2.52 | 3.615 | 0.041", "1.00 | 2.88 | 3.965 | 0.000", "1.23 | 3.54 | 4.480 | 0.136", "1.48 | 4.27 | 4.946 | 0.607", "1.73 | 4.98 | 5.391 | 1.419", "1.97 | 5.68 | 5.895 | 2.624"]}, "host_crystal": {"primitive_cell_Å": ["-4.7596 0.0000 0.0000", "2.3798 -4.1219 0.0000", "-2.3798 1.3740 4.3321"], "supercell_matrix": [[-2, -3, -1], [0, 2, -1], [3, 0, -1]], "nearest_image_Å": 12.7, "means_over_directions_in_r²SCAN": {"optical_permittivity": 3.1, "static_permittivity": 10.1, "mean_longitudinal_optical_phonon_meV": 108}, "masses_of_one_band_and_valley_in_HSE06": {"electron": {"density_of_states": 0.38, "harmonic_mean": 0.38}, "hole": {"density_of_states": 2.1, "harmonic_mean": 0.9}}}, "notes_on_the_results": {"notes_with_values_in_HSE06_unless_they_name_another_method": ["This La_Al–H_i(+1) lies 0.26 eV above the lowest that was found at that charge, and so is metastable. The level between the two charges' lowest states is at 6.50 eV from the valence band's edge.", "La_Al–H_i(0) is never the lowest charge (a negative U), by at least 0.86 eV: +1 and -1 are equal at 5.64 eV from the valence band's edge.", "In HSE06, DD-r²SCAN, HISS and r²SCAN the level stops moving along the line before it reaches the valence band. An excited state, which an extended curve may follow, or other motions could still take it there, so this doesn't show that holes are captured slowly.", "In HSE06, DD-r²SCAN, HISS and r²SCAN an atom moves by over 0.6 Å, so one straight vibration describes the change only roughly."]}, "run_times": ["HSE06 relaxation and search for lower electronic states in our DFT code, 4 runs (191 atoms): 19 to 33 s each on one H100.", "HSE06 in our DFT code: both charges' relaxations, the points of both curves, and the searches for lower electronic states (191 atoms): 178 s on one H100.", "HSE06 relaxation of the perfect supercell, and band edges in the primitive cell, in our DFT code (190 atoms): 22 s on one H200.", "HSE06 electron–phonon couplings with the band edges in our DFT code (191 atoms): 95 s on one H100.", "DD-r²SCAN in our DFT code: both charges' relaxations, the points of both curves, and the searches for lower electronic states (191 atoms): 234 s on one H100.", "DD-r²SCAN relaxation of the perfect supercell, and band edges in the primitive cell, in our DFT code (190 atoms): 14 s on one H200.", "HISS in our DFT code: both charges' relaxations, the points of both curves, and the searches for lower electronic states (191 atoms): 254 s on one H100.", "HISS relaxation of the perfect supercell, and band edges in the primitive cell, in our DFT code (190 atoms): 28 s on one H200.", "r²SCAN in our DFT code: both charges' relaxations, the points of both curves, and the searches for lower electronic states (191 atoms): 844 s on 32 vCPUs (AMD EPYC 9755).", "r²SCAN relaxation of the perfect supercell, and band edges in the primitive cell, in our DFT code (190 atoms): 12 s on 32 vCPUs (AMD EPYC)."]}